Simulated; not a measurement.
{"material": "amorphous Al₅₄Mg₃₇Si₉ oxide", "family": "silicate glasses and oxynitrides", "design": {"base": "Al", "second": "Mg", "second_percent": 37, "third": "Si", "third_percent": 9, "fourth": null, "fourth_percent": 0, "nitrogen": 0}, "nominal_atomic_percent": {"Al": 22.88, "Mg": 15.68, "O": 57.63, "Si": 3.81}, "method": "One cell of this glass, which learned potentials quenched from the melt and DFT then relaxed. One cell's values scatter about the glass's. Springs kept the hot anions from pairing. So fast a quench leaves more disorder than a real glass has, and the composition may really crystallise or unmix. VASP then calculated the cells in r²SCAN+rVV10 at one k-point, without spin. A cell counts as relaxed if no force is over 0.15 eV/Å. A learned potential proposes how the ions follow a strain or a field, and directions in which it slides are pinned. That can leave one cell's modulus a fifth too high. The moduli are Voigt's averages, an upper bound. Neighbours are counted within 1.32 times the cation's usual distance to its three nearest anions, and their means are over the cations. The mean bond length averages each kind of bond's median. The formation energy is from the elements' crystals and molecules, whose runs had their own cutoff and k-meshes, with no correction. The electrons' responses are plain r²SCAN's. The spectrum is of independent electrons on a finer mesh, with the empty bands raised by HSE06's shift. Tauc's line is fitted where α is 30,000 to 200,000 per cm, and no gap is given where it ends well below the cells' lowest transitions. The index is at 633 nm, from ε∞ in a finite field, with that spectrum's dispersion.", "check_against_measurements": {"summary": "Against measurements on dense films and bulk glasses of oxides and oxynitrides, this method's mean error, and its root-mean-square error in a change, were: density 1% low and 5% (45 cases); Young's modulus 18% low and 21% (29 cases); index 1% high and 3% (34 cases); dielectric constant κ 3% low and 37% (76 cases); Tauc gap 13% low and 23% (31 cases, and 1 with no value). Over amorphous materials of all sorts, they were 1% high and 2% for 50 bond lengths, and 1% high and 13% for 53 coordination numbers. No formation energy or thermal conductivity was compared.", "properties": {"density": {"bar": "met", "least_change_taken_as_resolved": "12%"}, "Young's modulus": {"bar": "missed, with an error in a change of 21% (23% among films), against a bar of 11% and 64% for predicting no change", "least_change_taken_as_resolved": "26%"}, "refractive index": {"bar": "missed, with an error in a change of 4.1% among films, against a bar of 3.5% and 19% for predicting no change", "least_change_taken_as_resolved": "7%"}, "dielectric constant κ": {"bar": "missed, with an error in a change of 37% (45% among films), against a bar of 15% and 90% for predicting no change", "least_change_taken_as_resolved": "45%"}, "Tauc gap": {"bar": "missed, with an error in a change of 23%, against a bar of 9% and 39% for predicting no change", "least_change_taken_as_resolved": "26%"}, "mean bond length": {"bar": "missed, with an error in a change of 2.7% among films, against a bar of 2% and 22% for predicting no change", "least_change_taken_as_resolved": "4%"}, "mean coordination number": {"bar": "missed, with an error in a change of 13% (15% among films), against a bar of 10% and 69% for predicting no change", "least_change_taken_as_resolved": "17%"}}}, "atoms_in_the_cell": {"Al": 22, "Mg": 15, "O": 56, "Si": 4}, "density_g_per_cm3": 3.062, "mean_coordination": 4.683, "mean_bond_length_angstrom": 1.883, "formation_energy_ev_per_atom": -3.111, "static_dielectric_constant": 9.745, "refractive_index": 1.659, "tauc_gap_ev": 5.204, "electronic_dielectric_constant": 2.711, "hse06_gap_between_levels_at_gamma_ev": 5.383, "failures": ["It gave no elastic constants. They came out unstable, which this method's noise can cause."], "structure_from_the_learned_potential": {"cubic_cell_side_angstrom": 10.23, "positions_angstrom": {"Al": [[7.159, 0.5, 5.343], [3.39, 9.779, 8.275], [5.507, 5.187, 1.885], [8.84, 1.827, 9.665], [6.344, 0.6, 0.928], [5.701, 2.172, 2.936], [9.142, 2.681, 5.481], [3.508, 6.659, 7.363], [3.109, 1.221, 0.868], [2.873, 6.115, 2.442], [2.574, 7.134, 10.059], [10.195, 6.481, 0.742], [4.103, 4.557, 4.623], [7.959, 4.077, 1.056], [0.72, 7.621, 3.765], [9.086, 5.169, 3.511], [7.073, 4.966, 5.595], [3.521, 1.469, 4.723], [6.555, 0.133, 8.178], [2.323, 3.134, 2.966], [5.453, 4.671, 9.294], [6.172, 7.451, 7.318]], "Mg": [[1.392, 0.141, 3.555], [1.297, 1.238, 8.047], [3.231, 3.658, 7.385], [1.411, 5.486, 5.456], [4.906, 9.028, 5.117], [0.655, 6.643, 8.156], [8.892, 1.763, 2.824], [5.503, 2.412, 6.668], [3.533, 8.844, 2.627], [8.821, 8.312, 8.94], [2.513, 4.249, 10.177], [8.281, 5.022, 8.227], [8.11, 7.527, 5.109], [5.288, 7.658, 10.036], [0.874, 9.828, 0.285]], "O": [[10.082, 0.702, 9.243], [9.434, 3.507, 3.91], [8.755, 9.028, 0.477], [2.306, 10.122, 1.728], [7.075, 1.128, 2.398], [7.166, 1.003, 9.642], [7.119, 4.543, 9.816], [10.161, 7.732, 2.187], [8.622, 1.192, 4.729], [5.644, 1.251, 4.622], [5.973, 9.112, 1.005], [4.448, 5.579, 3.195], [4.444, 4.755, 0.527], [6.882, 8.609, 8.477], [3.251, 5.176, 6.133], [6.366, 6.687, 1.441], [5.593, 4.126, 5.438], [4.085, 2.923, 3.56], [1.875, 7.297, 6.583], [6.909, 8.998, 5.632], [5.267, 8.296, 3.371], [0.309, 5.02, 7.095], [6.543, 3.781, 2.225], [1.654, 5.756, 1.042], [3.533, 2.179, 6.269], [9.283, 3.347, 8.766], [7.834, 8.473, 2.94], [3.571, 8.156, 8.896], [8.857, 2.588, 1.013], [2.667, 0.63, 9.475], [2.326, 2.769, 1.259], [1.698, 3.227, 8.56], [5.333, 6.294, 8.512], [2.561, 5.845, 8.759], [7.578, 5.812, 4.151], [9.888, 8.303, 7.268], [0.991, 7.894, 9.949], [0.266, 2.396, 6.627], [1.948, 9.84, 7.14], [10.086, 6.316, 4.487], [7.141, 1.214, 6.954], [4.888, 0.15, 7.751], [8.131, 3.828, 6.357], [3.661, 7.336, 1.197], [9.907, 0.057, 2.464], [9.103, 5.315, 1.727], [4.909, 3.446, 8.261], [2.365, 7.439, 3.466], [4.807, 1.405, 1.368], [2.182, 4.748, 3.634], [3.341, 9.994, 4.334], [4.671, 7.623, 6.426], [9.339, 6.338, 9.378], [1.817, 1.905, 4.043], [0.592, 8.987, 4.884], [7.415, 6.346, 6.734]], "Si": [[1.008, 8.693, 6.464], [9.083, 8.989, 2.005], [0.304, 3.563, 7.768], [6.36, 8.098, 2.262]]}}, "structure_relaxed_by_dft": {"cubic_cell_side_angstrom": 10.217, "positions_angstrom": {"Al": [[7.168, 0.497, 5.339], [3.391, 9.772, 8.255], [5.504, 5.176, 1.886], [8.833, 1.821, 9.648], [6.343, 0.606, 0.935], [5.691, 2.164, 2.95], [9.152, 2.677, 5.464], [3.51, 6.657, 7.357], [3.108, 1.22, 0.864], [2.878, 6.108, 2.441], [2.573, 7.127, 10.048], [10.179, 6.477, 0.739], [4.093, 4.542, 4.619], [7.951, 4.067, 1.054], [0.717, 7.608, 3.753], [9.068, 5.166, 3.503], [7.059, 4.949, 5.587], [3.478, 1.472, 4.723], [6.556, 0.133, 8.171], [2.293, 3.133, 2.967], [5.445, 4.663, 9.282], [6.165, 7.447, 7.294]], "Mg": [[1.387, 0.137, 3.543], [1.311, 1.246, 8.023], [3.23, 3.668, 7.386], [1.41, 5.492, 5.456], [4.901, 9.033, 5.109], [0.659, 6.639, 8.15], [8.887, 1.759, 2.82], [5.476, 2.37, 6.669], [3.532, 8.831, 2.622], [8.805, 8.294, 8.926], [2.506, 4.245, 10.171], [8.269, 5.02, 8.21], [8.094, 7.508, 5.099], [5.292, 7.652, 10.013], [0.883, 9.818, 0.269]], "O": [[10.081, 0.703, 9.221], [9.429, 3.505, 3.89], [8.735, 9.015, 0.47], [2.303, 10.109, 1.721], [7.067, 1.121, 2.412], [7.163, 1.004, 9.634], [7.108, 4.536, 9.806], [10.149, 7.723, 2.176], [8.631, 1.185, 4.725], [5.649, 1.252, 4.636], [5.962, 9.105, 1.006], [4.445, 5.561, 3.195], [4.439, 4.749, 0.528], [6.863, 8.594, 8.473], [3.254, 5.177, 6.125], [6.36, 6.675, 1.438], [5.582, 4.1, 5.431], [4.06, 2.904, 3.567], [1.87, 7.284, 6.572], [6.904, 8.982, 5.637], [5.259, 8.283, 3.376], [0.312, 5.02, 7.089], [6.538, 3.767, 2.231], [1.653, 5.755, 1.047], [3.496, 2.177, 6.273], [9.262, 3.342, 8.753], [7.826, 8.465, 2.942], [3.565, 8.149, 8.879], [8.849, 2.579, 1.01], [2.673, 0.636, 9.456], [2.32, 2.765, 1.262], [1.696, 3.229, 8.56], [5.32, 6.281, 8.49], [2.558, 5.84, 8.749], [7.559, 5.801, 4.141], [9.874, 8.297, 7.257], [0.989, 7.886, 9.932], [0.274, 2.392, 6.619], [1.952, 9.827, 7.124], [10.066, 6.311, 4.484], [7.149, 1.212, 6.952], [4.889, 0.168, 7.736], [8.139, 3.825, 6.336], [3.664, 7.33, 1.193], [9.899, 0.06, 2.454], [9.092, 5.309, 1.721], [4.903, 3.43, 8.254], [2.363, 7.432, 3.461], [4.8, 1.401, 1.376], [2.178, 4.747, 3.644], [3.333, 9.99, 4.317], [4.662, 7.627, 6.415], [9.324, 6.329, 9.363], [1.781, 1.903, 4.04], [0.591, 8.977, 4.869], [7.403, 6.333, 6.721]], "Si": [[1.006, 8.683, 6.448], [9.071, 8.981, 1.998], [0.301, 3.561, 7.761], [6.352, 8.088, 2.262]]}}, "run_times": ["melt and quench on the learned potential PET-MAD-S 1.6 (with VASP's single points, to correct its pressure), 6 runs (97 to 104 atoms): 5,774 to 6,982 s each on 4 vCPUs (AMD EPYC).", "r²SCAN+rVV10 relaxation in VASP, 6 runs (97 to 104 atoms): 196 to 330 s each on 16 vCPUs (AMD EPYC, Intel Xeon).", "r²SCAN response to a field in VASP, 4 runs (97 to 104 atoms): 610 to 897 s each on 16 vCPUs (AMD EPYC).", "r²SCAN+rVV10 force constants in VASP, 4 runs (97 to 104 atoms): 499 to 748 s each on 16 vCPUs (AMD EPYC).", "r²SCAN+rVV10 elastic constants in VASP, with no result: 762 s on 16 vCPUs (Intel Xeon).", "HSE06 levels in VASP, 4 runs (97 to 104 atoms): 96 to 160 s each on 16 vCPUs (AMD EPYC, Intel Xeon).", "r²SCAN optical spectrum in VASP, 4 runs (97 to 104 atoms): 314 to 475 s each on 16 vCPUs (AMD EPYC, Intel Xeon).", "r²SCAN+rVV10 elastic constants in VASP, 5 runs (97 to 104 atoms): 569 to 1,123 s each on 16 vCPUs (AMD EPYC, Intel Xeon)."]}